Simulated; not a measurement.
{"material": "amorphous SiO₂/largely crystalline HfO₂ with an oxide layer of 50% Mg and 50% Zr", "family": "dipole layers between amorphous silica and largely crystalline hafnia", "design": {"dopant": "Zr", "codopant": "Mg", "share": 50}, "added_cations_1e14_per_cm2": {"Mg": 3.63, "Zr": 3.63}, "method": "Learned potentials made this structure. NEP89 quenched the two films, and PET-MAD relaxed them, and then, with every mass set to 25 u, melted the middle of the stack at 5000 K, held it at 3200 K for 4.5 ps, cooled it to 1400 K in 9 ps and then to 100 K, and relaxed it. r²SCAN at 500 eV (PAW, Γ point, dipole correction) then relaxed it for up to 12 steps, towards 0.12 eV/Å. Atoms tagged 0 stayed where the potentials put them, and those tagged 2 moved as one body. The undoped stacks' and crystalline oxides' values were calculated beforehand in the DFT code, with the same PAW files. A threshold shift is the vacuum step of a blank, which is the same stack with a layer of HfO₂, less this stack's.", "check_against_measurements": "This method missed its check: for six elements, differences between mean shifts were 0.32 V off, where 0.25 was allowed and predicting no change gives 0.44. That supports a large change's direction, and not its size. The other quantities are unchecked. No measured shift was compared for Zr.", "limits": "There is no silicon channel, gate metal or fixed charge, and the layer was put at the interface by hand. The potentials have no explicit long-range electrostatics. PET-MAD's energies favour large dipoles more than r²SCAN's do, so it probably exaggerates differences between layers. The slab's free faces can set its gap. The melt's height is fixed by an assumed volume for each oxide, which the added thickness mostly repeats.", "note": "This is one small glass. Its step scatters from glass to glass by 0.6 to 1.2 V, depending on the layer, so only the mean of many is a prediction. A state's shares are as the DFT code divides it among the atoms, and another division would give other shares.", "zero_of_the_shifts": "The blank only adds HfO₂ to HfO₂, which should shift nothing, yet its vacuum step lies 0.26 ± 0.05 V from that of the stack with no layer, for an unknown cause. So the zero of these shifts is unsure by about that much, and those from the blank were mostly more negative than the measured ones. This layer's mean shift is negative from the blank and positive from the stack with no layer, so the calculation doesn't show which way it moves a threshold.", "threshold_shift_of_all_cells_V": {"mean": -0.186, "standard_error": 0.068, "cells": 127, "mean_from_the_stack_with_no_layer": 0.075}, "r2SCAN": {"vacuum_step_hafnia_less_silica_eV": -1.019, "slab_gap_eV": 4.164, "highest_filled_state_shares": {"Si": 0.0, "O": 0.94, "Hf": 0.05, "Zr": 0.01, "Mg": 0.0}, "lowest_empty_state_shares": {"Si": 0.02, "O": 0.36, "Hf": 0.36, "Zr": 0.24, "Mg": 0.02}, "threshold_shift_V": -0.894, "largest_force_left_eV_per_angstrom": 0.092, "dopants": {"Mg": {"effective_coordination_number": 4.08, "oxygen_bond_angstrom": 2.015, "share_of_its_oxygens_on_Si": 0.84, "share_of_its_oxygens_on_Hf": 0.26}, "Zr": {"effective_coordination_number": 5.56, "oxygen_bond_angstrom": 2.098, "share_of_its_oxygens_on_Si": 0.57, "share_of_its_oxygens_on_Hf": 0.57}}, "Si_O_Si_bridges": 38, "oxygens_on_one_Si": 20, "O_O_bonds": 0}, "structure_from_the_learned_potentials": {"cell_angstrom": [10.5, 10.5, 29.0], "elements": "Si Si O O O O Si Si O Si Si Si O O Si O O O O O Si Si Si O Si Si O O Si Si O Si O O O O O Si Si O O O O O O O O O O O Si O Si O O O Si O O O Si O O O O O O O O Si Si O O O O O O O O Hf Hf O Hf Hf O O Hf O O Hf Hf O O O Hf O O O O O O O Hf O O Hf Hf Hf Hf O O Hf Hf O O O Hf Hf O O O O O O Hf O O Hf Hf O O O O Hf O O Hf O O O Hf O Hf O O Zr O Zr O Zr Mg O O O O O O Mg O Zr Mg O Mg O", "tags": "01010001011101111101010101100000111011110001101110110101101000011001101012222211222222211221121212121111111222211221222111212212121221111122111111111111111111111111", "positions_angstrom": [[0.085, 1.847, 6.557], [1.137, 8.321, 9.677], [5.733, 1.923, 9.219], [0.718, 5.09, 16.187], [9.48, 2.924, 5.926], [9.494, 8.159, 6.497], [8.336, 3.964, 6.552], [1.287, 9.223, 12.654], [6.788, 7.422, 6.267], [2.534, 2.803, 13.429], [6.803, 2.079, 10.465], [5.229, 2.316, 14.321], [6.843, 3.628, 5.978], [4.2, 5.65, 11.698], [4.75, 7.16, 11.466], [2.99, 4.322, 13.797], [6.281, 6.86, 11.969], [10.372, 9.819, 13.175], [8.656, 5.58, 6.448], [8.486, 7.337, 13.343], [0.212, 9.227, 6.848], [1.625, 3.622, 10.69], [4.4, 2.756, 8.824], [1.578, 5.148, 11.325], [8.275, 7.118, 6.929], [8.75, 7.175, 10.02], [1.51, 9.265, 10.977], [4.267, 8.167, 5.485], [3.259, 9.254, 6.236], [3.869, 7.798, 8.604], [1.657, 8.867, 6.124], [5.261, 3.991, 6.239], [4.728, 2.346, 15.91], [8.58, 5.851, 10.865], [1.151, 7.598, 12.826], [4.216, 2.88, 5.614], [6.277, 6.455, 15.289], [6.911, 0.298, 12.938], [7.493, 7.936, 12.287], [3.12, 3.303, 9.9], [1.594, 2.156, 6.008], [10.28, 0.24, 6.361], [2.362, 7.375, 9.032], [4.729, 7.839, 10.0], [2.362, 10.036, 13.603], [8.092, 7.309, 8.549], [8.328, 1.827, 9.901], [6.072, 3.702, 14.101], [6.573, 3.447, 11.18], [3.715, 9.208, 7.806], [5.807, 2.156, 17.154], [8.103, 8.44, 10.874], [5.203, 6.975, 6.164], [8.976, 6.082, 15.673], [8.313, 3.641, 8.133], [10.192, 1.123, 15.224], [9.467, 10.441, 14.366], [0.012, 2.103, 8.158], [10.413, 7.331, 10.108], [4.516, 6.73, 7.604], [3.172, 1.799, 6.285], [5.078, 5.465, 5.539], [3.427, 1.845, 7.896], [1.7, 2.651, 12.07], [0.072, 3.444, 10.072], [3.462, 0.288, 5.728], [4.916, 3.97, 7.851], [3.902, 7.935, 12.608], [6.531, 0.82, 11.482], [9.313, 2.744, 9.026], [10.1, 5.057, 15.025], [0.502, 9.185, 8.466], [3.011, 0.454, 17.607], [4.337, 4.206, 21.702], [1.86, 2.45, 23.46], [4.669, 5.955, 23.513], [9.919, 2.448, 23.514], [1.861, 5.953, 23.46], [5.879, 0.827, 14.1], [7.276, 4.686, 15.654], [3.226, 9.452, 21.986], [7.109, 9.454, 23.458], [5.814, 7.701, 23.088], [0.563, 4.198, 23.089], [4.337, 0.703, 21.703], [1.809, 7.703, 21.501], [0.562, 7.699, 23.088], [8.787, 9.416, 15.444], [5.841, 0.672, 17.781], [0.565, 0.698, 23.089], [8.477, 9.451, 21.986], [0.418, 5.88, 19.528], [2.967, 5.928, 19.872], [9.589, 0.7, 21.702], [4.335, 9.472, 18.157], [7.06, 7.699, 21.501], [7.226, 2.644, 16.519], [1.86, 9.45, 23.46], [0.343, 7.477, 17.718], [7.111, 5.954, 23.461], [0.365, 2.15, 19.907], [3.052, 9.499, 19.822], [7.253, 0.473, 19.384], [2.987, 6.393, 15.044], [5.677, 7.855, 17.742], [2.598, 4.522, 15.918], [1.046, 3.913, 19.536], [3.226, 5.955, 21.987], [5.812, 0.701, 23.089], [4.668, 9.451, 23.513], [7.107, 2.45, 23.458], [6.902, 7.679, 19.319], [4.529, 7.134, 16.226], [9.92, 5.949, 23.511], [1.809, 4.202, 21.503], [4.274, 5.145, 16.966], [8.476, 2.448, 21.988], [8.477, 5.95, 21.986], [4.666, 2.455, 23.515], [8.31, 9.329, 19.826], [5.558, 3.154, 18.434], [0.783, 1.494, 17.454], [9.587, 4.197, 21.703], [7.86, 2.405, 19.827], [3.227, 2.454, 21.986], [7.059, 0.701, 21.502], [3.026, 2.708, 19.848], [5.812, 4.203, 23.09], [7.161, 4.277, 19.378], [7.057, 4.203, 21.504], [7.512, 5.075, 17.545], [1.809, 0.704, 21.502], [9.588, 7.7, 21.699], [1.714, 7.64, 19.25], [5.68, 5.639, 19.519], [8.32, 7.747, 17.759], [9.53, 5.99, 18.01], [2.26, 4.026, 17.888], [4.338, 7.703, 21.7], [9.919, 9.449, 23.513], [1.702, 0.779, 19.316], [8.294, 5.989, 19.801], [4.011, 4.502, 18.937], [5.802, 9.467, 19.617], [3.13, 7.8, 17.824], [9.785, 9.255, 17.524], [0.598, 9.582, 19.111], [1.808, 0.522, 15.918], [0.814, 9.454, 16.209], [9.474, 2.24, 16.908], [10.23, 6.023, 11.915], [4.33, 9.088, 15.767], [0.269, 5.238, 13.613], [9.12, 3.731, 15.225], [1.987, 2.498, 14.954], [3.991, 2.092, 13.299], [9.786, 3.891, 18.156], [4.225, 9.465, 13.858], [6.602, 9.186, 12.979], [2.534, 6.153, 12.956], [7.943, 7.685, 15.2], [8.345, 0.711, 13.464], [5.969, 4.787, 12.259], [8.676, 0.611, 17.837]]}, "structure_after_r2SCAN": {"cell_angstrom": [10.5, 10.5, 29.0], "elements": "Si Si O O O O Si Si O Si Si Si O O Si O O O O O Si Si Si O Si Si O O Si Si O Si O O O O O Si Si O O O O O O O O O O O Si O Si O O O Si O O O Si O O O O O O O O Si Si O O O O O O O O Hf Hf O Hf Hf O O Hf O O Hf Hf O O O Hf O O O O O O O Hf O O Hf Hf Hf Hf O O Hf Hf O O O Hf Hf O O O O O O Hf O O Hf Hf O O O O Hf O O Hf O O O Hf O Hf O O Zr O Zr O Zr Mg O O O O O O Mg O Zr Mg O Mg O", "tags": "01010001011101111101010101100000111011110001101110110101101000011001101012222211222222211221121212121111111222211221222111212212121221111122111111111111111111111111", "positions_angstrom": [[0.085, 1.847, 6.557], [1.146, 8.292, 9.641], [5.733, 1.923, 9.219], [0.732, 4.601, 15.987], [9.48, 2.924, 5.926], [9.494, 8.159, 6.497], [8.336, 3.964, 6.552], [1.372, 8.968, 12.563], [6.788, 7.422, 6.267], [2.563, 2.49, 13.173], [6.855, 1.936, 10.412], [5.194, 1.954, 14.081], [6.843, 3.628, 5.978], [4.224, 5.449, 11.481], [4.792, 6.963, 11.352], [3.107, 3.98, 13.521], [6.32, 6.599, 11.805], [10.422, 9.509, 12.988], [8.656, 5.58, 6.448], [8.52, 7.064, 13.226], [0.212, 9.227, 6.848], [1.612, 3.505, 10.579], [4.4, 2.756, 8.824], [1.612, 5.024, 11.169], [8.275, 7.118, 6.929], [8.805, 7.091, 9.968], [1.61, 9.176, 10.932], [4.267, 8.167, 5.485], [3.259, 9.254, 6.236], [3.869, 7.798, 8.604], [1.657, 8.867, 6.124], [5.261, 3.991, 6.239], [4.722, 1.914, 15.672], [8.652, 5.719, 10.728], [1.227, 7.347, 12.68], [4.216, 2.88, 5.614], [6.347, 5.982, 14.931], [6.927, -0.011, 12.732], [7.512, 7.666, 12.196], [3.136, 3.258, 9.864], [1.594, 2.156, 6.008], [10.28, 0.24, 6.361], [2.362, 7.375, 9.032], [4.753, 7.803, 9.976], [2.439, 9.753, 13.548], [8.092, 7.309, 8.549], [8.357, 1.715, 9.801], [6.021, 3.334, 13.9], [6.737, 3.259, 11.226], [3.715, 9.208, 7.806], [5.882, 1.671, 16.835], [8.15, 8.309, 10.86], [5.203, 6.975, 6.164], [9.042, 5.624, 15.368], [8.313, 3.641, 8.133], [10.257, 0.747, 14.968], [9.484, 10.065, 14.166], [0.012, 2.103, 8.158], [10.452, 7.274, 10.054], [4.516, 6.73, 7.604], [3.172, 1.799, 6.285], [5.078, 5.465, 5.539], [3.427, 1.845, 7.896], [1.666, 2.424, 11.856], [0.022, 3.427, 10.05], [3.462, 0.288, 5.728], [4.916, 3.97, 7.851], [3.95, 7.652, 12.55], [6.562, 0.593, 11.309], [9.313, 2.744, 9.026], [10.173, 4.606, 14.765], [0.502, 9.185, 8.466], [3.098, -0.052, 17.251], [4.489, 3.672, 21.326], [2.013, 1.916, 23.083], [4.822, 5.421, 23.137], [10.072, 1.914, 23.138], [2.013, 5.419, 23.084], [5.872, 0.483, 13.889], [7.358, 4.224, 15.34], [3.379, 8.918, 21.61], [7.262, 8.92, 23.082], [5.967, 7.167, 22.712], [0.715, 3.663, 22.713], [4.489, 0.169, 21.326], [1.961, 7.169, 21.125], [0.714, 7.165, 22.712], [8.82, 9.038, 15.232], [5.934, 0.177, 17.427], [0.718, 0.164, 22.713], [8.63, 8.917, 21.61], [0.558, 5.394, 19.16], [3.115, 5.43, 19.511], [9.742, 0.166, 21.325], [4.453, 8.974, 17.793], [7.212, 7.165, 21.125], [7.283, 2.168, 16.17], [2.013, 8.916, 23.083], [0.433, 7.02, 17.383], [7.263, 5.42, 23.085], [0.49, 1.656, 19.626], [3.19, 8.984, 19.461], [7.365, -0.057, 19.023], [2.97, 5.983, 14.861], [5.744, 7.274, 17.439], [2.65, 4.088, 15.664], [1.14, 3.416, 19.208], [3.378, 5.42, 21.61], [5.964, 0.167, 22.713], [4.821, 8.917, 23.137], [7.259, 1.916, 23.082], [7.003, 7.128, 18.964], [4.627, 6.643, 15.896], [10.072, 5.415, 23.135], [1.962, 3.668, 21.127], [4.386, 4.652, 16.644], [8.628, 1.914, 21.611], [8.629, 5.415, 21.61], [4.819, 1.921, 23.138], [8.456, 8.806, 19.432], [5.691, 2.644, 18.133], [0.879, 1.105, 17.183], [9.739, 3.663, 21.326], [7.985, 1.869, 19.466], [3.379, 1.92, 21.61], [7.211, 0.167, 21.126], [3.162, 2.159, 19.477], [5.964, 3.669, 22.714], [7.334, 3.746, 19.016], [7.209, 3.669, 21.127], [7.592, 4.617, 17.202], [1.962, 0.17, 21.125], [9.74, 7.166, 21.323], [1.835, 7.155, 18.897], [5.833, 5.103, 19.2], [8.388, 7.256, 17.354], [9.658, 5.508, 17.65], [2.366, 3.553, 17.589], [4.49, 7.169, 21.324], [10.072, 8.915, 23.137], [1.833, 0.302, 18.977], [8.436, 5.491, 19.439], [4.152, 3.995, 18.61], [5.94, 8.935, 19.247], [3.217, 7.309, 17.467], [9.869, 8.784, 17.262], [0.729, 9.098, 18.797], [1.852, 0.118, 15.61], [0.859, 9.057, 15.915], [9.546, 1.79, 16.643], [10.28, 5.856, 11.8], [4.533, 8.623, 15.533], [0.398, 4.904, 13.404], [9.203, 3.276, 14.906], [2.019, 2.17, 14.689], [3.983, 1.709, 13.028], [9.796, 3.41, 17.923], [4.382, 9.198, 13.7], [6.552, 8.898, 12.815], [2.586, 5.882, 12.804], [7.993, 7.27, 15.119], [8.359, 0.344, 13.284], [5.913, 4.575, 12.188], [8.775, 0.139, 17.512]]}, "run_times": ["melt and quench of 2 cells with the learned potential PET-MAD, 64 runs (164 atoms): 2,145 to 4,724 s each on 4 vCPUs (AMD EPYC, Intel Xeon).", "r²SCAN relaxation, 127 runs (164 atoms): 98 to 1,416 s each on 16 vCPUs (AMD EPYC, Intel Xeon).", "HSE06 single point, 4 runs (164 atoms): 370 to 740 s each on 16 vCPUs (AMD EPYC, Intel Xeon)."]}